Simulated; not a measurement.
{"series": "decomposition of an adsorbed fragment, as the crystal changes (reaction: BH₂* → BH* + H*; face: (001)-2×1; cover of the other sites: none; site: the two atoms of one dimer; other atom's group: H)", "what_changes": "the crystal", "about": "These values are gathered from the members' own records, and the series may have further members that aren't given here. A pair of members is compared in the methods that have both. The methods disagree on it if two put it in opposite orders, each by more than any stated margin, and it's otherwise too close to tell if one is within that margin. Signs are counted likewise. A percentage is null where the mean size is within the margin. Agreement between methods doesn't show that they're right.", "quantities": [{"quantity": "the barrier from the lowest earlier minimum on the surface to the saddle, in eV"}, {"quantity": "the largest rise on the whole way from the reactants to the products, any desorption included, in eV"}, {"quantity": "the reaction energy, in eV", "methods_and_checks": ["Plane-wave PAW DFT on slabs in the DFT code, with no zero-point terms. A learned potential proposed the structures, r²SCAN+rVV10 converged them, and any other method is a single point on those. This sort of step missed our check against measurements. Against a barrier that we estimated from the measured lifetime of SiH₃ on Si(001) and an assumed prefactor, with zero-point terms added and the lowest of our mechanisms, r²SCAN+rVV10 was 0.34 eV too low (36% of its size). On the same structures the error was 0.34 eV (37%) in HSE06-D3(BJ), 0.53 eV (56%) in rev-vdW-DF2, 0.40 eV (43%) in RPBE. RPBE has no dispersion term, so can put a state that dispersion binds, as it does a large adsorbed molecule, far too high. The methods' agreement is therefore also counted without it."], "members": [{"member": "Ge, at the two atoms of one dimer (Ge–BH₂ and Ge–H)", "note": "Its own record lists a doubt.", "r²SCAN+rVV10": 0.01, "HSE06-D3(BJ)": 0.15, "rev-vdW-DF2": 0.23, "RPBE": 0.21}, {"member": "Si, at the two atoms of one dimer (Si–BH₂ and Si–H)", "note": "Its own record lists a doubt. In one of its states a bare dimer is flat, and the methods disagree on what that costs.", "r²SCAN+rVV10": -0.77, "HSE06-D3(BJ)": -0.69, "rev-vdW-DF2": -0.63, "RPBE": -0.64}], "agreement": {"margin": 0.03, "all methods but RPBE": {"on_each_member's_sign": {"agree": 1, "disagree": 0, "too_close_to_tell": 1}, "on_each_pair's_order": {"agree": 1, "disagree": 0}}, "all methods": {"on_each_member's_sign": {"agree": 1, "disagree": 0, "too_close_to_tell": 1}, "on_each_pair's_order": {"agree": 1, "disagree": 0}}, "HSE06-D3(BJ) against r²SCAN+rVV10": {"on_each_member's_sign": {"agree": 1, "disagree": 0, "too_close_to_tell": 1}, "on_each_pair's_order": {"agree": 1, "disagree": 0}, "mean_difference": 0.11, "mean_absolute_difference_as_percent_of_the_mean_size": 28.2, "mean_absolute_difference_in_changes_between_members_as_percent_of_their_mean_size": 7.7}, "rev-vdW-DF2 against r²SCAN+rVV10": {"on_each_member's_sign": {"agree": 1, "disagree": 0, "too_close_to_tell": 1}, "on_each_pair's_order": {"agree": 1, "disagree": 0}, "mean_difference": 0.18, "mean_absolute_difference_as_percent_of_the_mean_size": 46.2, "mean_absolute_difference_in_changes_between_members_as_percent_of_their_mean_size": 10.3}, "RPBE against r²SCAN+rVV10": {"on_each_member's_sign": {"agree": 1, "disagree": 0, "too_close_to_tell": 1}, "on_each_pair's_order": {"agree": 1, "disagree": 0}, "mean_difference": 0.165, "mean_absolute_difference_as_percent_of_the_mean_size": 42.3, "mean_absolute_difference_in_changes_between_members_as_percent_of_their_mean_size": 9.0}}}]}